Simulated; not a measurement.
{"formula": "AgCuAl2O4", "space_group": "P-6m2", "property": "Seebeck coefficient against doping and temperature", "of": {"carriers": "holes"}, "method": {"name": "Boltzmann equation at a constant relaxation time, on HSE06's bands with spin–orbit coupling, as our own script fitted them to its levels and r²SCAN's", "program": "The DFT code and BoltzTraP2 26.3.1", "known_error": "In our only tests with gaps over 1 eV in r²SCAN, on three oxides and TiCoSb, whose gaps reach 2.2 eV, it fell short of all 14 measured coefficients, typically by a third. Our checks add no k-points between the lines that a note describes, so a value can occasionally be off by several times what they show, above all where many bands cross near an edge, as in a supercell."}, "notes": ["Each mass is that of one parabolic band with as many holes and the same conductivity or Seebeck coefficient.", "While one sign of carrier conducts, the coefficient depends on how the relaxation time changes with energy, and not on its length. The second set of values has scattering in proportion to the density of states, which in doped crystals missed measurements by more, nearly always falling short, and sometimes had the wrong sign.", "Doping only moves the Fermi level in the static crystal's bands, which is crude at 10²¹ per cm³. Phonon drag and polarons are left out, and whether the crystal can be so doped or so heated isn't calculated.", "The remaining notes are on the crystal's structure and ground state.", "r²SCAN binds monovalent Cu in oxides too weakly against divalent Cu and the metal, by about 0.1 eV for each Cu atom in our test against measurement. So it makes Cu₂O unstable against CuO and Cu, though the real one is stable.", "r²SCAN puts Cu's and Ag's filled d levels too high, so such a compound's gap is typically 0.8 to 1.5 eV too narrow, and can close."], "caution": "Some of these results are doubtful; see the notes after them.", "structure": {"cell": {"a": 2.864, "c": 11.775}, "sites": [["Ag", "1a", 0, 0, 0], ["Cu", "1d", "1/3", "2/3", 0.5], ["Al", "2i", "2/3", "1/3", 0.2606], ["O", "2g", 0, 0, 0.1794], ["O", "2h", "1/3", "2/3", 0.3421]], "relaxed_in": "r²SCAN", "starting_structure": "a calculated one from the Open Quantum Materials Database"}, "values": {"net_doping_per_cm3": [1e+18, 1e+19, 1e+20, 1e+21], "seebeck_coefficient_microvolt_per_K": {"300 K": [765, 566, 369, 178], "600 K": [824, 626, 427, 226], "900 K": [843, 644, 446, 243]}, "seebeck_coefficient_with_scattering_by_density_of_states_microvolt_per_K": {"300 K": [757, 559, 363, 184], "600 K": [862, 664, 466, 270], "900 K": [890, 691, 492, 290]}, "seebeck_coefficient_by_axis_microvolt_per_K": {"a": {"300 K": [767, 569, 371, 179], "600 K": [825, 627, 428, 227], "900 K": [843, 645, 446, 243]}, "c": {"300 K": [640, 442, 243, null], "600 K": [null, null, null, null], "900 K": [null, null, null, null]}}, "conductivity_over_relaxation_time_1e18_per_ohm_m_s": {"300 K": [0.0081, 0.081, 0.82, 9.0], "600 K": [0.01, 0.1, 1.0, 11], "900 K": [0.011, 0.11, 1.1, 12]}, "conductivity_over_relaxation_time_by_axis_1e18_per_ohm_m_s": {"a": {"300 K": [0.012, 0.12, 1.2, 13], "600 K": [0.015, 0.15, 1.5, 16], "900 K": [0.017, 0.17, 1.7, 17]}, "c": {"300 K": [0.00041, 0.0041, 0.038, null], "600 K": [null, null, null, null], "900 K": [null, null, null, null]}}, "fermi_level_below_the_valence_band_top_eV": {"300 K": [-0.16, -0.1, -0.04, 0.04], "600 K": [-0.37, -0.25, -0.13, 0.01], "900 K": [-0.59, -0.41, -0.23, -0.03]}, "conductivity_mass_in_electron_masses": {"300 K": [3.5, 3.5, 3.4, 3.1], "600 K": [2.8, 2.8, 2.8, 2.7], "900 K": [2.5, 2.5, 2.5, 2.4]}, "seebeck_mass_in_electron_masses": {"300 K": [8.2, 8.2, 8.2, 7.9], "600 K": [6.5, 6.5, 6.4, 6.0], "900 K": [5.0, 5.0, 5.0, 4.6]}, "highest_power_factor_over_relaxation_time_1e10_W_per_m_K2_s": {"300 K": 28, "600 K": 54, "900 K": 68}, "doping_at_that_power_factor_per_cm3": {"300 K": 1e+21, "600 K": 1e+21, "900 K": 1e+21}, "seebeck_coefficient_at_that_power_factor_microvolt_per_K": {"300 K": 178, "600 K": 226, "900 K": 243}, "gap_of_these_bands_eV": 2.34}, "ground_state": {"method": "r²SCAN", "program": "dft", "energy_above_hull_meV_per_atom": 27, "magnetic_order": "none"}, "notes_on_the_results": {"notes": ["The bands are r²SCAN's, corrected by a fit to HSE06's own levels at 48 k-points. Near the edges the fit misses a point that is left out of it by about 4 meV, on average.", "The bands have a gap of 2.34 eV.", "Within 0.3 eV of their top, the valence bands have maxima at H (2 valleys). Valleys with a barrier of under 15 meV between them count as one. Where two bands cross, the interpolation can make the crossing look like a valley.", "The sums count the calculated bands' states within 1.2 eV of the band edges, with BoltzTraP2's limit on the Fermi function's argument (fd._FD_XMAX) set to 60. For the second set, our script finds the mean squared velocity at each energy in bins of 0.005 meV, on up to eight randomly shifted k-meshes.", "BoltzTraP2 interpolated the bands from 336 k-points that symmetry leaves distinct, and misses further points near the edges by about 1 meV. The crystal's lattice planes lie up to 11.8 Å apart, so each k-point near a band edge was put on a line of 16 across the zone, at right angles to those planes. As a check, the sums were repeated with lines of half as many, and with a Fourier series that is smoother from one line to the next, each time with other random shifts. That changes the given tables of Seebeck coefficients and conductivities by 2% or less, with a coefficient's size taken as at least 86 μV/K and at most 500. The values along an axis are null wherever it conducts under 2% as well as the best, since the fit's errors of a few meV can exceed the bands' own dispersion along it.", "The values without an axis are for grains of all orientations side by side. It can conduct under 5% as well along c as it does at best, so the coefficient there is of little use.", "The highest power factor is sought among the dopings of 10¹⁷ to 10²¹ per cm³ that give the coefficient the carriers' own sign, and leave the Fermi level within 0.5 eV of the gap. At 300, 600 and 900 K it is still rising at one of those limits."]}, "run_times": {"this_property": ["r²SCAN+SOC single point with band energies, 3 runs (8 atoms, 128 k-points): from 11 s (bands at 63 k-points) to 20 s (bands at 193 k-points) on 16 vCPUs, summing to 45 s.", "r²SCAN+SOC single point with band energies, 2 runs (8 atoms, 128 k-points): 13 s (bands at 7 k-points) and 42 s (bands at 16 k-points) on 4 vCPUs.", "Gaussian-process model of a hybrid's correction to the bands, 3 runs: 1 s each on 4 vCPUs, summing to 3 s.", "HSE06+SOC single point with band energies, 2 runs (8 atoms, 98 k-points, light settings): 61 s (bands at 14 k-points) and 74 s (bands at 18 k-points) on 16 vCPUs (AMD EPYC).", "BoltzTraP2, band interpolation and Boltzmann transport, 3 runs (8 atoms, 6 bands): from 6 s (188 irreducible k-points) to 11 s (336 irreducible k-points) on 4 vCPUs (AMD EPYC), summing to 27 s.", "BoltzTraP2, band interpolation and search for valleys (8 atoms, 6 bands, 149 irreducible k-points): 2 s on 4 vCPUs (AMD EPYC).", "Together these used 54 vCPU-minutes."]}}